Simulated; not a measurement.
{"formula": "TaAu5", "space_group": "P-62m", "property": "band gap", "method": {"name": "HSE06, without phonons or spin–orbit coupling", "program": "dft", "known_error": "In our tests HSE06 closed several narrow gaps, of up to 0.3 eV, and an optical one of 0.75 eV. A zero can also be false where the real crystal has a lower symmetry."}, "caution": "The crystal's structure or ground state is in some doubt; see the notes after the results.", "values": {"band_gap_eV": 0.0, "band_gap_with_spin_orbit_eV": null}, "structure": {"cell": {"a": 4.96, "c": 4.88}, "sites": [["Ta", "1a", 0, 0, 0], ["Au", "2c", "1/3", "2/3", 0], ["Au", "3g", 0.3199, 0, 0.5]], "relaxed_in": "r²SCAN", "starting_structure": "a calculated one from the Alexandria database"}, "ground_state": {"method": "r²SCAN", "program": "dft", "energy_above_hull_meV_per_atom": 24, "band_gap_eV": 0.0, "band_gap_with_spin_orbit_eV": 0.0, "magnetic_order": "none"}, "notes_on_the_results": {"notes": ["HSE06 with spin–orbit coupling wasn't run, since so plain a metal would have no gap with it either.", "The remaining notes are on the crystal's structure and ground state.", "Another structure of this formula, one from Alexandria in space group P4/mmm, lies 19 meV per atom below the crystal."]}, "run_times": {"this_property": ["HSE06 single point with band energies (6 atoms, 6×6×6 k-mesh, bands at 1 k-point): 17 s on 16 vCPUs (AMD EPYC)."]}}